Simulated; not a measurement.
{"formula": "Ca3UO6", "space_group": "R-3", "property": "Seebeck coefficient against doping and temperature", "of": {"carriers": "electrons"}, "method": {"name": "Boltzmann equation at a constant relaxation time, on HSE06's bands with spin–orbit coupling, as our own script fitted them to its levels and r²SCAN's", "program": "The DFT code and BoltzTraP2 26.3.1", "known_error": "In our only tests with gaps over 1 eV in r²SCAN, on three oxides and TiCoSb, whose gaps reach 2.2 eV, it fell short of all 14 measured coefficients, typically by a third."}, "notes": ["BoltzTraP2 interpolated the bands from 29 k-points that symmetry leaves distinct, and misses further points near the edges by about 1 meV.", "Each mass is that of one parabolic band with as many electrons and the same conductivity or Seebeck coefficient.", "The values without an axis are for grains of all orientations side by side.", "While one sign of carrier conducts, the coefficient depends on how the relaxation time changes with energy, and not on its length. The second set of values has scattering in proportion to the density of states, which in doped crystals missed measurements by more, nearly always falling short, and sometimes had the wrong sign.", "Doping only moves the Fermi level in the static crystal's bands, which is crude at 10²¹ per cm³. Phonon drag and polarons are left out, and whether the crystal can be so doped or so heated isn't calculated.", "The remaining notes are on the crystal's structure and ground state.", "Where empty 5f levels set the gap, that in r²SCAN can be far narrower than a hybrid functional's, and we haven't tested it against measurement.", "With spin–orbit coupling a gap in r²SCAN is usually too narrow, so it needn't be nearer the real one than the gap without."], "caution": "Some of these results are doubtful; see the notes after them.", "structure": {"cell": {"a": 9.623, "c": 11.394}, "sites": [["Ca", "18f", 0.0385, 0.2673, 0.2109], ["U", "3a", 0, 0, 0], ["U", "3b", 0, 0, 0.5], ["O", "18f", 0.0261, 0.181, 0.8862], ["O", "18f", 0.0296, 0.1994, 0.4057]], "relaxed_in": "r²SCAN", "starting_structure": "a calculated one from the Materials Project"}, "values": {"net_doping_per_cm3": [1e+18, 1e+19, 1e+20, 1e+21], "seebeck_coefficient_microvolt_per_K": {"300 K": [-794, -595, -396, -193], "600 K": [-808, -609, -410, -206], "900 K": [-811, -613, -414, -210]}, "seebeck_coefficient_with_scattering_by_density_of_states_microvolt_per_K": {"300 K": [-770, -572, -373, -172], "600 K": [-802, -603, -404, -201], "900 K": [-814, -615, -417, -214]}, "seebeck_coefficient_by_axis_microvolt_per_K": {"a": {"300 K": [-784, -586, -387, -184], "600 K": [-803, -604, -405, -201], "900 K": [-809, -612, -412, -208]}, "c": {"300 K": [-796, -598, -399, -195], "600 K": [-809, -610, -411, -207], "900 K": [-812, -614, -415, -210]}}, "conductivity_over_relaxation_time_1e18_per_ohm_m_s": {"300 K": [0.00019, 0.0019, 0.019, 0.17], "600 K": [8.8e-05, 0.00088, 0.0087, 0.08], "900 K": [5.7e-05, 0.00057, 0.0057, 0.052]}, "conductivity_over_relaxation_time_by_axis_1e18_per_ohm_m_s": {"a": {"300 K": [5.7e-05, 0.00057, 0.0056, 0.049], "600 K": [2.5e-05, 0.00025, 0.0025, 0.023], "900 K": [1.6e-05, 0.00016, 0.0016, 0.015]}, "c": {"300 K": [0.00045, 0.0045, 0.044, 0.4], "600 K": [0.00021, 0.0021, 0.021, 0.19], "900 K": [0.00014, 0.0014, 0.014, 0.13]}}, "fermi_level_above_the_conduction_band_bottom_eV": {"300 K": [-0.21, -0.15, -0.1, -0.03], "600 K": [-0.46, -0.34, -0.22, -0.1], "900 K": [-0.7, -0.52, -0.34, -0.16]}, "conductivity_mass_in_electron_masses": {"300 K": [150, 150, 150, 170], "600 K": [320, 320, 320, 350], "900 K": [490, 490, 500, 540]}, "seebeck_mass_in_electron_masses": {"300 K": [10, 10, 10, 9.0], "600 K": [5.7, 5.7, 5.6, 5.0], "900 K": [3.9, 3.9, 3.9, 3.5]}, "highest_power_factor_over_relaxation_time_1e10_W_per_m_K2_s": {"300 K": 0.62, "600 K": 0.34, "900 K": 0.23}, "doping_at_that_power_factor_per_cm3": {"300 K": 9e+20, "600 K": 1e+21, "900 K": 1e+21}, "seebeck_coefficient_at_that_power_factor_microvolt_per_K": {"300 K": -207, "600 K": -206, "900 K": -210}, "gap_of_these_bands_eV": 3.8}, "ground_state": {"method": "r²SCAN", "program": "dft", "energy_above_hull_meV_per_atom": 0, "magnetic_order": "none"}, "notes_on_the_results": {"notes": ["The electrons are so heavy that they may hop rather than move in bands, which the calculation assumes.", "The bands are r²SCAN's, corrected by a fit to HSE06's own levels at 34 k-points. Near the edges the fit misses a point that is left out of it by about 2 meV, on average.", "The bands have a gap of 3.80 eV, against a gap of 2.16 eV in r²SCAN with spin–orbit coupling. HSE06 places f bands only roughly, so these results would be unreliable if the narrow f bands of U lay near a band edge, which this calculation doesn't tell.", "Within 0.3 eV of their bottom, the conduction bands have minima at Γ (one valley) and at the zone-boundary point k = (0.5, 0, 0.5) (one valley, 0.04 eV higher). Here k is in the reciprocal axes of the conventional cell. Valleys with a barrier of under 15 meV between them count as one.", "The electrons are so heavy that their band is probably the f band of U, so these values are unreliable.", "The highest power factor is sought among the dopings of 10¹⁷ to 10²¹ per cm³ that give the coefficient the carriers' own sign, and leave the Fermi level within 0.5 eV of the gap. At 600 and 900 K it is still rising at one of those limits."]}, "run_times": {"this_property": ["r²SCAN+SOC single point with band energies, 3 runs (20 atoms, 32 k-points): from 12 s (bands at 6 k-points) to 26 s (bands at 31 k-points) on 16 vCPUs, summing to 58 s.", "Gaussian-process model of a hybrid's correction to the bands, 3 runs: 1 s each on 4 vCPUs (Intel Xeon), summing to 3 s.", "HSE06+SOC single point with band energies, 5 runs (20 atoms, 3×3×3 k-mesh, light settings): from 2.3 min (bands at 5 k-points) to 4.3 min (bands at 6 k-points) on 32 vCPUs (AMD EPYC), summing to 17 min.", "BoltzTraP2, band interpolation and Boltzmann transport (20 atoms, 18 bands, 29 irreducible k-points): 5 s on 4 vCPUs (Intel Xeon).", "BoltzTraP2, band interpolation and search for valleys (20 atoms, 18 bands, 29 irreducible k-points): 2 s on 4 vCPUs (Intel Xeon).", "Together these used 9.4 vCPU-hours."]}}